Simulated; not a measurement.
{"property": "capture of carriers at a defect's level", "host": "bixbyite In₂O₃", "formula": "In2O3", "space_group": "Ia-3", "defect": "Zn on a site of In", "symbol": "Zn_In", "level": "(+1/0)", "lies_on": "site 2 of In's 2 kinds (6 O at a mean 2.19 Å in the crystal)", "series": ["Capture at the levels of Zn_In in bixbyite In₂O₃", "Capture at the (+1/0) level of Zn_In in bixbyite In₂O₃, alone and with a neighbouring defect", "Capture at the (+1/0) level of defects on a site of In in bixbyite In₂O₃", "Capture at the (+1/0) level of Zn on a cation's site, in several hosts"], "method": "Every value is calculated by DFT, and not measured, in our plane-wave PAW DFT code. Each is under its method's name: the screened hybrid HSE06; DD-r²SCAN, which is r²SCAN with a share of 1/ε∞ = 0.232 of unscreened exact exchange; the middle-range hybrid HISS; or plain r²SCAN, whose gap is too narrow. The cell has 160 sites, on r²SCAN's lattice, with one mean-value k-point and smooth cutoffs centred on 510 eV (HSE06 and HISS) and 540 eV (DD-r²SCAN and r²SCAN). Each charge's start came from a search of many sites, shapes and spins in r²SCAN and HSE06, on an earlier build. HSE06 relaxed those starts. To find two states that a downhill path joins, one charge's structure is then given the other charge and relaxed. Each method relaxed both states at those spins, and followed each along the line through the minima, with closed shells kept unpolarised. Lower electronic states were searched for at both minima's structures, and not at the other points. The points take a looser SCF tolerance than the default, which moved a test's energy by under 0.2 meV. Where the carrier leaves its orbital on the defect, the difference of the two curves is extended as a straight line. Levels have Kumagai and Oba's correction (Phys. Rev. B 89, 195205), and count from that method's own band edges. The ions beyond the cell are added, as a second vibration that a point charge displaces, to the relaxation energies, Huang–Rhys factors, light, barriers and cross-sections. Cross-sections follow Alkauskas, Yan and Van de Walle (Phys. Rev. B 90, 075202), on each method's anharmonic curves. All take HSE06's electron–phonon coupling with the bands within 26 meV of the edge, uncorrected for the cell's charge, and a point charge's Sommerfeld factor at HSE06's harmonic mean mass. That analysis is by our own code. There is no spin–orbit coupling, dispersion term, vibrational entropy or narrowing of the gap by vibrations.", "lab_check": {"result": "This kind missed most of the marks that were set before it was compared with measurements. Only its levels passed. The figures are HSE06's, mostly for Si, Ge and GaN, and no gate oxide or silicon nitride was checked.", "levels": "Passed in HSE06 and DD-r²SCAN, and missed in the other two. 55 of 57 were found, and missed by 0.13 eV on average (10% of the gap), and by up to 0.67. DD-r²SCAN's missed by 0.13, HISS's by 0.18 and r²SCAN's by 0.28. Differences within a host missed by 0.14 eV, which is 90% of their mean size, though those over 0.2 eV had the right sign in 93% of pairs. The only three in oxides (Ga₂O₃ and ZnO) were all about 0.4 eV too shallow (34 to 71% of their depth). HSE06's gaps of GaN and AlN are 8% too narrow, and the other hybrids' 5 to 16% too wide. Oxides' gaps may be further off.", "relaxation_energies": "Missed. 20 were too large by 0.17 eV on average (53% of the measured mean), as an offset and not a factor, and the other hybrids' were larger still. In GaN about 0.07 eV of that comes from how the measured ones are defined. Changes within a host were good to 28%, and those over 0.1 eV had the right sign in 96% of pairs. Ten phonon energies were 37% too low, largely as they leave out the ions beyond the cell.", "light": "Missed. All 16 energies were too low, by 0.45 eV on average (17%; DD-r²SCAN's missed by 12% and HISS's by 11%) and by up to 1.3 in ZnO, though changes over 0.2 eV within a host all had the right sign. Ten widths in GaN were within 11% on average, but their order was unreliable.", "cross_sections": "Missed badly. 30 of 44 got a value. The 16 that release under three times their relaxation energy were off by a median factor of 10, and by up to 10⁵. The other 14 were off by a median factor of about 6,000, and by up to 10¹⁰ or more, nearly all too low, as were all 7 at attractive centres.", "barriers": "Missed. The cross-sections' own had a value for only 11, which missed by 0.02 eV on average, or as much as their size. Of the 16 classical barriers on the curves, 8 were under 0.1 eV, and the rest were 0.12 to 2.3 eV. So a high barrier or a small cross-section here doesn't show that the real capture is slow."}, "known_error": "A random sample, of 69 levels of 25 defects, was repeated in HSE06 in a cell about twice as large, at one k-point. In gaps over 2 eV the levels moved by 0.3% of the gap on average, the relaxation energies by 1.5% of their mean and the barriers by 5% of theirs. In narrower gaps those were 1.3%, 7% and 27%, the last mostly in a few cases. Cross-sections typically moved under twofold, but at worst by over 10⁵ (in Ge). By the later, fuller set of those repeats, about one in nine distances between the minima, and one in seven Huang–Rhys factors, moved by 10% or more. Searching 26 crossings in all coordinates changed their barriers by about 20% of their mean, and lowered 5 by over 0.1 eV. In a small cell, VASP's HSE06 repeated 172 sums of the two relaxation energies to 0.3% of their mean in the wider gaps, and to 0.5% in the narrower. In one more it ended in another electronic state, and was 55% higher. A barrier that rests on an extended curve is rough. Searching 61 defects again, with three times the random moves, found a lower state at 7 of their 183 stable charges (4%).", "definitions": "Q is the mass-weighted distance along the straight line from the higher charge's minimum (x = 0) to the lower's (x = 1). A charge's relaxation energy is its energy at the other's structure above its own minimum. Its phonon energy is from the cell's curvature along Q about that minimum, and its Huang–Rhys factor counts the phonons in its relaxation. A barrier on the curves is the least classical energy at which the two states meet, with the carrier at its band's edge. Tunnelling or a crossing off the line can make a real activation energy far lower, and a repulsive centre's field adds to it. Marcus's is (released − λ)²/4λ, for the mean relaxation energy λ, where the two are within twofold. A capture is inverted if it releases more than the final charge's relaxation energy. Light's energies are vertical ones, between the level and that band's edge. They're given where they lie in the gap and both charges keep the carrier on the defect, and don't show that it glows. A width is at half height, for a Gaussian. It takes one vibration along the line for all those in the cell, and so is narrower than they would give wherever soft and stiff ones both take part. A cross-section is for direct capture by many phonons alone, into one final structure, and is the coefficient over √(3kT/m), with the density-of-states mass. It leaves out capture through excited or hydrogen-like states, other vibrations, Auger capture and light, so a real one can be far larger. The carrier is taken to be in its band, though many oxides trap holes by themselves. A host's atom between the sites, with an empty site beside it, has sometimes just swung aside by about 1 Å, with its bonds whole. A small v is a vacancy.", "notes_with_values_in_HSE06_unless_they_name_another_method": ["In this host HSE06 traps a hole with no defect, about 0.12 eV from its band's edge. So a defect binds one only by as much as its level is deeper than that.", "Some of these results are doubtful; see the notes after them."], "band_gap_eV": {"HSE06": 2.6, "DD-r²SCAN": 3.52, "HISS": 3.55, "r²SCAN": 1.67}, "level_above_valence_band_eV": {"HSE06": 0.53, "DD-r²SCAN": 1.06, "HISS": 1.02, "r²SCAN": 0.0}, "distance_between_the_minima_u½Å": {"HSE06": 3.14, "DD-r²SCAN": 3.32, "HISS": 3.47, "r²SCAN": 1.02}, "longest_move_of_an_atom_Å": {"HSE06": 0.27, "DD-r²SCAN": 0.27, "HISS": 0.28, "r²SCAN": 0.07}, "part_of_each_relaxation_energy_from_ions_beyond_the_cell_eV": 0.22, "states": [{"charge": 1, "net_spin_μB": 2, "structure_in_HSE06": "One Zn lies on a 6-fold site of In, with 4 O at 1.97 to 2.11 Å.", "relaxation_is_a_rough_one_from_an_extended_curve_in": "r²SCAN", "relaxation_energy_eV": {"HSE06": 0.66, "DD-r²SCAN": 0.87, "HISS": 1.09, "r²SCAN": 0.31}, "phonon_energy_meV": {"HSE06": 25, "DD-r²SCAN": 26, "HISS": 27, "r²SCAN": 28}, "Huang_Rhys_factor": {"HSE06": 21.0, "DD-r²SCAN": 28.0, "HISS": 35.0, "r²SCAN": 6.3}}, {"charge": 0, "net_spin_μB": 1, "structure_in_HSE06": "One Zn lies on a 6-fold site of In, with 5 O at 1.99 to 2.19 Å.", "relaxation_energy_eV": {"HSE06": 1.14, "DD-r²SCAN": 1.26, "HISS": 1.35, "r²SCAN": 0.37}, "phonon_energy_meV": {"HSE06": 30, "DD-r²SCAN": 30, "HISS": 30, "r²SCAN": 34}, "Huang_Rhys_factor": {"HSE06": 34.0, "DD-r²SCAN": 38.0, "HISS": 41.0, "r²SCAN": 7.5}}], "electron_capture": {"reaction": "Zn_In(+1) + e⁻ → Zn_In(0)", "centre": "attractive", "energy_released_eV": {"HSE06": 2.08, "DD-r²SCAN": 2.45, "HISS": 2.53, "r²SCAN": 1.66}, "barrier_rests_on_an_extended_curve_in": "HSE06, DD-r²SCAN, HISS and r²SCAN", "Marcus's_barrier_eV": {"HSE06": 0.38, "DD-r²SCAN": 0.45, "HISS": 0.35, "r²SCAN": 1.29}, "emitted_light_eV": {"HSE06": 0.94, "DD-r²SCAN": 1.19, "HISS": 1.18, "r²SCAN": 1.3}, "its_width_at_0_K_eV": {"HSE06": 0.46, "DD-r²SCAN": 0.49, "HISS": 0.5, "r²SCAN": 0.35}, "absorbed_light_that_frees_the_carrier_eV": {"DD-r²SCAN": 3.33}, "doubts_on_the_cross_section": "An attractive centre often captures much faster through its hydrogen-like states.", "direct_multiphonon_cross_section_at_300_K_cm²": {"HSE06": 2.7e-17, "DD-r²SCAN": 3e-18, "HISS": 4e-18}, "its_range_among_the_hybrids_in_decades": 1.0, "in_HSE06": {"coupling_eV_per_u½Å": 0.0091, "coupling_taken_at": "Zn_In(0)", "Sommerfeld_factor_at_300_K": 7.3, "coefficient_at_300_K_cm³_per_s": 6.7e-10, "cross_section_cm²": {"150 K": 7.8e-18, "450 K": 7e-17}, "its_activation_energy_near_300_K_eV": 0.06}}, "hole_capture": {"reaction": "Zn_In(0) + h⁺ → Zn_In(+1)", "centre": "neutral", "energy_released_eV": {"HSE06": 0.53, "DD-r²SCAN": 1.06, "HISS": 1.02, "r²SCAN": 0.0}, "barrier_rests_on_an_extended_curve_in": "HISS", "barrier_on_the_curves_eV": {"HSE06": 0.01, "DD-r²SCAN": 0.03, "HISS": 0.01, "r²SCAN": 0.08}, "Marcus's_barrier_eV": {"HSE06": 0.04, "DD-r²SCAN": 0.0, "HISS": 0.01, "r²SCAN": 0.08}, "emitted_light_eV": {"DD-r²SCAN": 0.19}, "absorbed_light_that_frees_the_carrier_eV": {"HSE06": 1.67, "DD-r²SCAN": 2.32, "HISS": 2.37, "r²SCAN": 0.37}, "direct_multiphonon_cross_section_at_300_K_cm²": {"HSE06": 2.5e-15, "DD-r²SCAN": 1.6e-15, "HISS": 2.1e-15}, "its_range_among_the_hybrids_in_decades": 0.2, "in_HSE06": {"coupling_eV_per_u½Å": 0.0059, "coupling_taken_at": "Zn_In(+1)", "Sommerfeld_factor_at_300_K": 1.0, "coefficient_at_300_K_cm³_per_s": 1.3e-08, "cross_section_cm²": {"150 K": 3.8e-15, "450 K": 1.9e-15}, "its_activation_energy_near_300_K_eV": -0.02}}, "agreement_between_methods": {"the_level_lies": {"in the gap's lower half": "HSE06, DD-r²SCAN, HISS and r²SCAN"}, "the_lower_barrier_on_the_curves_is": {"the hole's": "HSE06, DD-r²SCAN, HISS and r²SCAN"}, "the_electron's_capture_is": {"inverted": "HSE06, DD-r²SCAN, HISS and r²SCAN"}, "the_hole's_capture_is": {"not inverted": "HSE06, HISS and r²SCAN", "inverted": "DD-r²SCAN"}, "range_of_λ_among_the_hybrids_as_percent_of_its_mean": 30}, "atoms_in_HSE06": {"orbital_that_takes_the_carrier": "By Löwdin's projections at x = 0.5 and one k-point, which can make like atoms differ, it has 60% on O6 (mostly p) and 8% on O7 (mostly p), and 4% on the half of the atoms that is furthest from the defect.", "bonds_and_near_distances_that_change_most_Å_from_+1_to_0": ["O6–Zn1 2.609 → 2.189", "In2–O6 2.261 → 2.149", "In1–O6 2.273 → 2.167", "O1–Zn1 1.968 → 2.065", "In4–O3 2.241 → 2.156", "O8–In3 2.174 → 2.253"], "columns": "atom | place at x = 0, in Å from the defect's middle | move to x = 1, in Å | moments at x = 0 and 1, in μB | Bader charges likewise", "nearest_atoms": ["Zn1 | 0.00 0.00 0.00 | 0.11 0.08 -0.09 | 0.02 0.01 | 1.35 1.36", "O1 | -1.00 -1.14 1.25 | 0.03 0.03 -0.05 | 0.04 0.04 | -1.29 -1.29", "O2 | 1.00 1.15 1.25 | -0.01 -0.02 0.11 | 0.03 0.00 | -1.29 -1.31", "O3 | -1.23 1.43 -0.96 | -0.11 0.04 0.00 | 0.05 0.02 | -1.28 -1.29", "O4 | 1.23 -1.43 -0.96 | 0.04 -0.11 -0.01 | 0.05 0.02 | -1.28 -1.30", "O5 | -1.63 -1.31 -1.55 | 0.00 0.00 -0.02 | 0.77 0.78 | -0.83 -0.82", "O6 | 1.63 1.31 -1.55 | -0.20 -0.10 0.14 | 0.77 0.00 | -0.83 -1.31", "In1 | 2.23 2.62 0.21 | -0.04 -0.09 -0.07 | 0.00 0.00 | 1.98 1.97", "In2 | -0.04 2.58 -2.39 | 0.05 -0.08 0.02 | 0.00 0.00 | 1.98 1.97", "In3 | 2.54 -0.44 -2.43 | -0.05 0.11 0.05 | 0.00 0.00 | 1.98 1.97", "In4 | -2.85 2.51 0.14 | -0.01 0.01 -0.01 | 0.00 0.00 | 1.97 1.97", "O7 | 3.60 1.20 -3.33 | 0.06 -0.01 -0.04 | 0.09 0.00 | -1.27 -1.31", "O8 | 3.74 -1.58 -3.84 | -0.02 0.02 0.03 | 0.00 0.00 | -1.31 -1.31"]}, "curves_in_HSE06": {"columns": "x | Q in u½Å | the cell's energy in eV above its own minimum, of Zn_In(+1) | of Zn_In(0). Brackets mark a point that the curve leaves out, as one charge's electrons are changing their state there or before it, and a dash one that wasn't obtained.", "points": ["-1.75 | -5.49 | 2.603 | –", "-1.30 | -4.08 | 1.405 | –", "-0.87 | -2.73 | 0.612 | –", "-0.46 | -1.46 | 0.168 | (1.141)", "0.00 | 0.00 | 0.000 | 0.919", "0.25 | 0.79 | 0.042 | 0.534", "0.50 | 1.57 | 0.154 | 0.244", "0.75 | 2.36 | 0.298 | 0.063", "1.00 | 3.14 | 0.436 | 0.000", "1.38 | 4.32 | (0.698) | 0.161", "1.71 | 5.39 | (1.194) | 0.639", "2.02 | 6.35 | – | 1.456", "2.30 | 7.22 | – | 2.676"]}, "host_crystal": {"primitive_cell_Å": ["5.0785 5.0785 5.0785", "5.0785 -5.0785 -5.0785", "-5.0785 5.0785 -5.0785"], "supercell_matrix": [[-1, 1, 0], [-1, -1, -2], [-1, -2, -1]], "nearest_image_Å": 14.4, "means_over_directions_in_r²SCAN": {"optical_permittivity": 4.31, "static_permittivity": 10.5, "mean_longitudinal_optical_phonon_meV": 70}, "masses_of_one_band_and_valley_in_HSE06": {"electron": {"density_of_states": 0.22, "harmonic_mean": 0.22}, "hole": {"density_of_states": 5.0, "harmonic_mean": 4.4}}}, "notes_on_the_results": {"notes_with_values_in_HSE06_unless_they_name_another_method": ["The search for starts, in HSE06 or r²SCAN, met a state well under its own lowest Zn_In(+1), at this charge or another, in which the host had rearranged further or another defect had formed. That state wasn't taken as a start.", "The search for starts, in HSE06 or r²SCAN, met a state well under its own lowest Zn_In(0), at this charge or another, in which the host had rearranged further or another defect had formed. That state wasn't taken as a start.", "In DD-r²SCAN the carrier moves to other atoms on the way to the valence band, and the curves follow it. Its first orbital might give a lower barrier.", "In HISS the carrier changes its orbital on the defect between the minima. The curves keep to one orbital, so barriers beyond that change are less sure.", "In r²SCAN an atom ended over 0.25 Å from its start, so the values are for another structure than HSE06's."]}, "run_times": ["HSE06 relaxation and search for lower electronic states in our DFT code, 3 runs (160 atoms): 30 to 43 s each on one H100.", "HSE06 in our DFT code: both charges' relaxations, the points of both curves, and the searches for lower electronic states (160 atoms): 282 s on one H100.", "HSE06 relaxation of the perfect supercell, and band edges in the primitive cell, in our DFT code (160 atoms): 18 s on one H200.", "HSE06 electron–phonon couplings with the band edges in our DFT code (160 atoms): 319 s on one H100.", "DD-r²SCAN in our DFT code: both charges' relaxations, the points of both curves, and the searches for lower electronic states (160 atoms): 369 s on one H100.", "DD-r²SCAN relaxation of the perfect supercell, and band edges in the primitive cell, in our DFT code (160 atoms): 17 s on one H100.", "HISS in our DFT code: both charges' relaxations, the points of both curves, and the searches for lower electronic states (160 atoms): 347 s on one H100.", "HISS relaxation of the perfect supercell, and band edges in the primitive cell, in our DFT code (160 atoms): 38 s on one H200.", "r²SCAN in our DFT code: both charges' relaxations, the points of both curves, and the searches for lower electronic states (160 atoms): 1,497 s on 32 vCPUs (AMD EPYC 9755).", "r²SCAN relaxation of the perfect supercell, and band edges in the primitive cell, in our DFT code (160 atoms): 28 s on 32 vCPUs (AMD EPYC)."]}